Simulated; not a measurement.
{"material": "Cmcm ScGe(010) on Fm-3m Al(110)", "family": "joints between two conductors", "design": {"substrate": "Al", "film": "ScGe", "fit": 1}, "method": "One abrupt interface between two stoichiometric slabs in vacuum, at 0 K, with the film strained to the substrate. Indices are on the axes of each space group's standard setting. Each crystal was relaxed beforehand in r²SCAN+rVV10 in VASP. The learned potential PET-MAD ranked its faces and endings, and with D3 chose the arrangement, and but for magnetic metals and some other magnets set the film's thinning and inner displacements and each slab's far face, which DFT holds as they are. r²SCAN+rVV10 in our DFT code (PAW, 480 eV, dipole correction) relaxed up to 6 Å on each side of the interface, and the same atoms of each slab alone, for up to three pairs of endings. The values are those of the pair with the highest work of separation less the cost of its two cuts, which is the potential's less what the bare slabs gain in DFT.", "check_against_measurements": {"summary": "The works were compared with published values for 30 pairs. The 6 pairs of solid elements, whose values rest on estimated surface energies, were 0.27 J/m² off (root mean square), but the 24 of a metal on a carbide, nitride or boride, mostly measured as liquid drops and then raised by 28% (the median by which the solid metals' calculated surface energies exceed their liquids' measured surface tensions), were 1.3 J/m² too high on average, and their differences hardly beat predicting none (1.15 against 1.26 J/m²). The work functions of 41 faces, nearly all of elements, were 0.31 eV off, and 0.11 eV too low on average. Works between other compounds, and the distance, are unchecked. About a fifth of the library was added after this comparison: most of its magnets, ordered alloys and semimetals, every crystal of over 24 atoms, and those with Pr, Nd or a noble gas.", "properties": {"work of separation": {"bar": "missed, with an error in a change of 1.18 J/m², against a bar of 0.45 and 1.44 for predicting no change", "least_change_taken_as_resolved": "1.45 J/m²"}, "contact potential": {"bar": "missed, with an error in a change of 0.41 eV, against a bar of 0.30 and 0.82 for predicting no change", "least_change_taken_as_resolved": "0.45 eV"}}}, "warnings": ["Nothing tests how far the two crystals would react in time, or whether this interface could be grown. Other faces, endings or oxygen contents can give very different values."], "substrate": {"formula": "Al", "space_group": "Fm-3m", "lattice_lengths_A": [3.978, 3.978, 3.978], "face": "(110)", "cells_in_the_ending": 1, "outer_planes_before_relaxing": "Al, Al at 1.4 Å, Al at 2.8 Å", "bare_work_function_eV": 4.22}, "film": {"formula": "ScGe", "space_group": "Cmcm", "lattice_lengths_A": [4.009, 10.064, 3.758], "face": "(010)", "cells_in_the_ending": 1, "outer_planes_before_relaxing": "Sc, Ge at 0.5 Å, Ge at 2.3 Å, Sc at 2.7 Å", "on_the_relaxed_bare_face": "each element's outermost atom lies at a depth of 0.0 Å for Sc and 0.2 Å for Ge", "note": "The lattice lengths are the unstrained crystal's, and the bare levels the strained film's.", "bare_work_function_eV": 2.84}, "fit": "3 cells of ScGe(010) on 4 of Al(110), with [100] along [001], in 44.8 Å² and 72 atoms; the film is strained by −0.2% and −0.8% in the plane and +0.3% along its normal", "values": {"work_of_separation_J_per_m2": 2.02, "shortest_distance_across_A": 2.55, "contact_potential_eV": -1.38}, "standard_errors": {}, "definitions": {"work_of_separation_J_per_m2": "The energy to part the interface into two relaxed slabs, with the film still strained.", "shortest_distance_across_A": "The shortest distance between an atom of the substrate and one of the film.", "contact_potential_eV": "The film's work function less the substrate's, on the bare faces that join."}, "search": ["the learned potential PET-MAD, with D3's dispersion, relaxed 32 placings, and has a work of separation of 2.30 J/m² for this one", "ScGe ends, before relaxing and in one cell of its face, in Sc, Ge at 0.5 Å, Ge at 2.3 Å, Sc at 2.7 Å"], "other_endings": [], "bonding": "shortest distance across 2.55 Å (Ge–Al, the film's atom first); contacts within 1.17 times their covalent radii and 0.7 Å of both atoms' shortest: Ge–Al 8.9 per nm² at 2.55–2.80 Å, Sc–Al 24.6 per nm² at 2.90–3.28 Å", "structure": {"cell_A": [[0.0, 3.978, 0.0], [-11.251, 0.0, 0.0], [0.0, 0.0, 40.32]], "symbols": "Al Al Al Al Al Al Al Al Al Al Al Al Al Al Al Al Al Al Al Al Al Al Al Al Al Al Al Al Al Al Al Al Al Al Al Al Sc Ge Ge Sc Sc Ge Ge Sc Sc Ge Ge Sc Sc Ge Ge Sc Sc Ge Ge Sc Sc Ge Ge Sc Sc Ge Ge Sc Sc Ge Ge Sc Sc Ge Ge Sc", "substrate_atoms": 36, "positions_from_the_learned_potential_A": [[-8.44, 0.0, 7.26], [-7.03, 1.99, 8.58], [-8.44, 3.98, 10.05], [-7.03, 1.99, 11.42], [-8.44, 0.0, 12.86], [-7.03, 1.99, 14.3], [-8.42, 0.0, 15.7], [-7.03, 1.99, 17.22], [-8.49, 0.0, 18.49], [-5.63, 0.0, 7.26], [-4.22, 1.99, 8.58], [-5.62, 3.98, 10.05], [-4.22, 1.99, 11.42], [-5.63, 0.0, 12.86], [-4.24, 1.99, 14.28], [-5.64, 0.0, 15.7], [-4.22, 1.99, 17.13], [-5.57, 0.0, 18.49], [-2.81, 0.0, 7.26], [-1.41, 1.99, 8.58], [-2.81, 3.98, 10.05], [-1.41, 1.99, 11.42], [-2.81, 0.0, 12.86], [-1.4, 1.99, 14.26], [-2.83, 3.98, 15.59], [-1.41, 1.99, 17.08], [-2.79, 0.0, 18.26], [-0.0, 0.0, 7.26], [-9.85, 1.99, 8.58], [-11.25, 3.98, 10.05], [-9.84, 1.99, 11.42], [-11.25, 0.0, 12.86], [-9.82, 1.99, 14.28], [-11.24, 0.0, 15.6], [-9.85, 1.99, 17.13], [-0.02, 0.0, 18.26], [-8.9, 2.0, 33.06], [-7.03, 0.01, 32.81], [-8.9, 0.01, 30.91], [-7.03, 2.0, 30.44], [-8.9, 0.01, 28.16], [-7.02, 2.0, 27.69], [-8.9, 2.0, 25.88], [-7.02, 0.01, 25.4], [-8.93, 2.0, 23.14], [-7.03, 0.01, 22.72], [-8.87, 0.01, 21.01], [-7.03, 2.0, 20.29], [-1.4, 2.0, 33.06], [-10.78, 0.01, 32.81], [-1.4, 0.01, 30.91], [-10.78, 2.0, 30.44], [-1.39, 0.01, 28.16], [-10.77, 2.0, 27.69], [-1.39, 2.0, 25.88], [-10.77, 0.01, 25.4], [-1.4, 2.0, 23.03], [-10.82, 0.01, 22.67], [-1.4, 0.01, 20.66], [-10.65, 2.0, 20.25], [-5.15, 2.0, 33.06], [-3.28, 0.01, 32.81], [-5.15, 0.01, 30.91], [-3.28, 2.0, 30.44], [-5.14, 0.01, 28.16], [-3.27, 2.0, 27.69], [-5.14, 2.0, 25.88], [-3.27, 0.01, 25.4], [-5.12, 2.0, 23.14], [-3.24, 0.01, 22.68], [-5.18, 0.01, 21.01], [-3.4, 2.0, 20.24]], "relaxed_positions_A": [[-8.44, 0.0, 7.26], [-7.03, 1.99, 8.58], [-8.44, 3.98, 10.05], [-7.03, 1.99, 11.42], [-8.44, 0.0, 12.86], [-7.03, 1.99, 14.36], [-8.42, 0.0, 15.83], [-7.03, 1.99, 17.34], [-8.5, 0.0, 18.65], [-5.63, 0.0, 7.26], [-4.22, 1.99, 8.58], [-5.62, 3.98, 10.05], [-4.22, 1.99, 11.42], [-5.63, 0.0, 12.86], [-4.24, 1.99, 14.34], [-5.64, 0.0, 15.83], [-4.22, 1.99, 17.27], [-5.56, 0.0, 18.65], [-2.81, 0.0, 7.26], [-1.41, 1.99, 8.58], [-2.81, 3.98, 10.05], [-1.41, 1.99, 11.42], [-2.81, 0.0, 12.86], [-1.41, 1.99, 14.32], [-2.84, 3.98, 15.69], [-1.41, 1.99, 17.18], [-2.77, 0.0, 18.42], [-0.0, 0.0, 7.26], [-9.85, 1.99, 8.58], [-11.25, 3.98, 10.05], [-9.84, 1.99, 11.42], [-11.25, 0.0, 12.86], [-9.82, 1.99, 14.34], [-11.23, 0.0, 15.69], [-9.84, 1.99, 17.27], [-0.04, 0.0, 18.42], [-8.91, 2.0, 33.25], [-7.04, 0.01, 33.0], [-8.91, 0.01, 31.1], [-7.03, 1.99, 30.63], [-8.9, 0.01, 28.36], [-7.03, 1.99, 27.88], [-8.9, 1.99, 26.07], [-7.03, 0.01, 25.6], [-8.92, 1.99, 23.33], [-7.03, 0.01, 22.91], [-8.87, 0.0, 21.17], [-7.03, 1.99, 20.46], [-1.41, 2.0, 33.25], [-10.79, 0.01, 33.0], [-1.41, 0.01, 31.1], [-10.78, 1.99, 30.63], [-1.4, 0.01, 28.36], [-10.78, 1.99, 27.88], [-1.4, 1.99, 26.07], [-10.78, 0.01, 25.6], [-1.4, 1.99, 23.23], [-10.81, 0.01, 22.85], [-1.4, 0.0, 20.86], [-10.68, 1.99, 20.44], [-5.16, 2.0, 33.25], [-3.28, 0.01, 33.0], [-5.16, 0.01, 31.1], [-3.28, 1.99, 30.63], [-5.15, 0.01, 28.36], [-3.28, 1.99, 27.88], [-5.15, 1.99, 26.07], [-3.28, 0.01, 25.6], [-5.14, 1.99, 23.33], [-3.24, 0.01, 22.85], [-5.18, 0.0, 21.17], [-3.38, 1.99, 20.44]], "largest_force_eV_per_A": 0.018}, "run_times": ["structure search with the learned potential PET-MAD and D3 (72 atoms): 93 s on 16 vCPUs (AMD EPYC).", "r²SCAN+rVV10 relaxation of a slab in our DFT code, 3 runs (36 to 72 atoms): 30 to 120 s each on 16 vCPUs (AMD EPYC, Intel Xeon).", "r²SCAN+rVV10 single point of a slab in our DFT code, 3 runs (36 to 72 atoms): 29 to 116 s each on 16 vCPUs (AMD EPYC, Intel Xeon)."]}